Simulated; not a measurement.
{"what": "the Cl 2p, Si 2p and O 1s XPS lines at a defect", "defect": "a dangling bond on Si, backed by two Ge and one O", "passivant": "Cl", "place": "0.4 Å into the Si₀.₇₅Ge₀.₂₅ from interface 4, the lower (001) face of Si₀.₇₅Ge₀.₂₅ under SiO₂", "stack": "HfO₂/SiO₂ on Si₀.₇₅Ge₀.₂₅(001)", "series": ["XPS lines: one dangling bond's passivants (at H114, a dangling bond on Si, backed by two Ge and one O) in a stack of HfO₂/SiO₂ on Si₀.₇₅Ge₀.₂₅(001), by the passivant", "XPS lines: Cl on the dangling bonds in a stack of HfO₂/SiO₂ on Si₀.₇₅Ge₀.₂₅(001)"], "model": "The clean cell has 289 atoms and is 10.9 × 10.9 Å in the plane. It repeats 16 Å of Si₀.₇₅Ge₀.₂₅, 6 Å of amorphous SiO₂, 10 Å of amorphous HfO₂ and 6 Å of amorphous SiO₂, with no vacuum. The cell is a periodic stack of 16 Å of Si₀.₇₅Ge₀.₂₅(001), at Si's r²SCAN lattice in the plane, and 10 Å of amorphous HfO₂, of about 9.5 g/cm³, with 6 Å of amorphous SiO₂ between them on each side. The alloy is ordered, and its outermost plane on each face is all Si. The channel's two faces have 24 Si–O and 4 Si–H bonds, and 2 Si–Si between their own atoms. The film has just enough oxygen to close every shell. The learned potentials NEP89 and PET-MAD melted the film and cooled it over about 160 ps, with restraints that kept the faces' chosen bonds, the layers and a small dipole, and kept it from crystallising. It was chosen from several such quenches for a clean gap and a weak field in the channel, in r²SCAN, as HfO₂/SiO₂ on Si(001), whose elements were then changed. r²SCAN made and undid 12 defects in it, to let it settle, and relaxed its atoms and its period. A real interface has many local structures, and this is only one model.", "method": "XPS binding energies by ΔSCF in VASP 6.6.1, with plane waves to 420 eV and PAW potentials, in the screened hybrid HSE06, the meta-GGA r²SCAN and the GGA PBEsol, each self-consistent. A binding energy is the total energy with one core electron taken from one atom, less the ground state's, with the atoms held. The valence electrons relax about the hole. The hole is spherical and has no spin, and the other core electrons are frozen, so there are no multiplets, spin–orbit splittings, satellites or widths. The structures were relaxed beforehand in our DFT code's HSE06. The runs have the one k-point (¼, ¼, ¼). The electron leaves the cell, and the hole's periodic images are removed by this study's own solution of Komsa and Pasquarello's model, with the layers' calculated optical permittivities. That leaves a lone hole at its nearest interface, with the thick layer on each side going on for ever, and with any layer of under 8.5 Å between them as it is. No layer has free carriers. The defect has the lowest form that a search found near its site, from starts that were built by rule or proposed by learned potentials. It's named as it was built, and its bonds show what it became. Only a few of the added and near atoms have a hole. Most near ones were picked for a bond to an added atom or for the largest change of their potential in our DFT code, so they aren't typical. Each charge has the spin that a search for lower electronic states found in our DFT code, and keeps it with the hole. Of the charges that stayed at the defect, those given are up to three that HSE06 has lowest as the Fermi level crosses the gap of Si₀.₇₅Ge₀.₂₅, with the one at its top, and the neutral one of a bare O vacancy. None under −4 was tried, and those over +4 only for some impurities and added protons. The defect's own images are removed by that model too, with static permittivities, and its cell is lined up with the clean stack at the far atoms. The PAW files are Cl_GW, Ge_d_GW, H, Hf_sv_GW, O and Si_GW. VASP's warning from BRMIX comes once, as a charged cell's run starts from neutral atoms' densities, and is harmless there. Where mixing didn't settle, a run went on by direct minimisation, and any error from FEXCP is that first try's.", "known_errors": "Against measurements, this study's HSE06 values (r²SCAN's at metals) were off on average by 0.32 eV (28.4%) in 55 shifts of atoms at interfaces or defects (with the right sign in 50 of the 51 of 0.3 eV or more), 0.33 eV (12.1%) in 16 shifts between layers (with the right sign in 16 of the 16 of 0.3 eV or more) and 0.42 eV (42% of a typical shift of 1 eV) in 38 lines counted from another element's or from a metal's Fermi level. Our marks are 25% with nine right signs in ten for each of the first two groups, and 0.5 eV for the third. By those, the first misses. Without GeO₂'s values, whose miss led us to change Ge's PAW file, the first group was 0.29 eV (26.6%) off, and the first misses. 49 more measured values have no calculated one. A measured peak's assignment to a bonding is itself often inferred, and some were measured on another shell, as Ga's and Ge's 3d. Of the shifts in the first two groups, Si's 36 were 0.20 eV (10.8%) off; O's 12 were 0.50 eV (32.1%) off. As a test of the frozen core, HSE06's shifts between gas molecules were set against all-electron ΔSCF in PySCF: Cl 2p was, on average over 2 shifts, 0.04 eV (4%) too large; Si 2p was, on average over 5 shifts, 0.26 eV (12%) too large; O 1s was, on average over 15 shifts, 0.02 eV (1%) off. In r²SCAN, a cell of twice the area moved six shifts in three clean stacks by up to 0.04 eV (4% of a shift of 1 eV), and a 4 × 4 mesh of k-points by up to 0.01. A shift between two layers includes this model's interface dipole. Its error can only be judged from the band offsets, which have the functional's own error too. In our DFT code's HSE06 its barrier for holes from amorphous HfO₂ into amorphous SiO₂, as a mean over its interfaces, is 0.54 eV (53%) under the median of 2 laboratories' measurements. Over this study's defects the size checks average 0.02, 0.03 and 0.07 eV at charges 0, ±1 and ±2 (about 9, 3 and 6% of the initial-state changes), though far-reaching forms have none. At ±3 and ±4, where few have one, the correction for the defect's images averages 0.4 eV (25%). No higher charge has one, so those are the least sure. ", "notes": ["A hole and its periodic images can pull an empty level under the filled ones, and the lowest state then has electrons in that level, which sudden photoemission need not put there. Where that happened or was likely, or the run didn't settle, the value is instead that of the state which direct minimisation reaches from the ground state's orbitals, with no empty bands, of which VASP warns. That is so in r²SCAN and PBEsol for O212 in the clean stack, O247 in the clean stack and O142 in the clean stack."], "conventions": "A shift is positive where the binding energy is higher, and counts from a layer's mean line in the clean stack: Si 2p from that of the Si₀.₇₅Ge₀.₂₅ and O 1s from that of the amorphous SiO₂ between interfaces 1 and 2. A mean line is that of the layer's regular inner atoms, with their mean initial state and the mean screening of up to three of them. A shift's initial-state part is that of the core's Kohn–Sham level in the ground state, and its final-state part is the rest, which comes from how the hole is screened. Each binding energy is calculated as a difference from the same line in a gas, and put on an absolute scale by the measured Cl 2p₃/₂ at 207.22 eV in HCl (as given in Jolly, Lawrence Berkeley Laboratory report LBL-2565, 1974, on an old scale that is probably about 0.2 eV low), Si 2p at 107.3 eV in SiH₄ (as given in Ozaki, arXiv:1607.05544, 2016) and O 1s at 539.9 eV in H₂O (as given in Huang, J. Chem. Theory Comput., 20, 7990, 2024). A shift uses no measured value. The valence edge of Si₀.₇₅Ge₀.₂₅ is its bulk's, at the layer's middle in the clean stack, in each functional's own bands, and a crystal's includes spin–orbit coupling. Its distance from this cell's last filled level is our DFT code's, with r²SCAN's for PBEsol. A measurement from the Fermi level is higher by that level's height over the edge. An IAO charge is an atom's charge in our DFT code's intrinsic atomic orbitals, in HSE06, without the hole. Atoms keep their numbers in the clean stack. A depth counts from the plane that divides two layers, which an interface's own atoms can lie on either side of. Interface 1 is the upper (001) face of Si₀.₇₅Ge₀.₂₅ under SiO₂. Interface 2 is the first interface of SiO₂ with HfO₂. Interface 3 is the second interface of SiO₂ with HfO₂. Interface 4 is the lower (001) face of Si₀.₇₅Ge₀.₂₅ under SiO₂. Added atoms follow the last. A change is an atom's binding energy with the defect, less its own in the clean stack. Places in Å count from the defect's centre, with z across the layers.", "mean_lines_of_the_clean_stack": [{"line": "Si 2p", "layer": "Si₀.₇₅Ge₀.₂₅", "inner_atoms": 48, "of_which_a_hole_counts_in_the_mean": 1, "shift_eV": "the zero", "Si 2p binding energy from the valence edge of Si₀.₇₅Ge₀.₂₅, eV": {"HSE06": 99.41, "r²SCAN": 99.54, "PBEsol": 99.83}, "standard_deviation_of_their_initial_state_shifts_in_PBEsol_eV": 0.08, "slope_of_the_layer's_initial_state_shifts_along_z_in_PBEsol_eV_per_nm": 0.04, "part of the line that is screening by the other layers, in the continuum model, eV": 0.02}, {"line": "Si 2p", "layer": "amorphous SiO₂ between interfaces 1 and 2", "inner_atoms": 9, "of_which_a_hole_counts_in_the_mean": 3, "shift_eV": {"HSE06": 3.74, "r²SCAN": 3.82, "PBEsol": 3.44}, "Si 2p binding energy from the valence edge of Si₀.₇₅Ge₀.₂₅, eV": {"HSE06": 103.14, "r²SCAN": 103.36, "PBEsol": 103.27}, "standard_deviation_of_their_initial_state_shifts_in_PBEsol_eV": 0.21, "slope_of_the_layer's_initial_state_shifts_along_z_in_PBEsol_eV_per_nm": -0.34, "part of the line that is screening by the other layers, in the continuum model, eV": -0.55}, {"line": "O 1s", "layer": "amorphous SiO₂ between interfaces 1 and 2", "inner_atoms": 14, "of_which_a_hole_counts_in_the_mean": 3, "shift_eV": "the zero", "O 1s binding energy from the valence edge of Si₀.₇₅Ge₀.₂₅, eV": {"HSE06": 532.23, "r²SCAN": 532.53, "PBEsol": 532.67}, "standard_deviation_of_their_initial_state_shifts_in_PBEsol_eV": 0.16, "slope_of_the_layer's_initial_state_shifts_along_z_in_PBEsol_eV_per_nm": -0.34, "part of the line that is screening by the other layers, in the continuum model, eV": -0.55}, {"line": "O 1s", "layer": "amorphous HfO₂", "inner_atoms": 27, "of_which_a_hole_counts_in_the_mean": 3, "shift_eV": {"HSE06": -1.34, "r²SCAN": -1.39, "PBEsol": -1.31}, "O 1s binding energy from the valence edge of Si₀.₇₅Ge₀.₂₅, eV": {"HSE06": 530.89, "r²SCAN": 531.14, "PBEsol": 531.36}, "standard_deviation_of_their_initial_state_shifts_in_PBEsol_eV": 0.23, "slope_of_the_layer's_initial_state_shifts_along_z_in_PBEsol_eV_per_nm": 0.02, "part of the line that is screening by the other layers, in the continuum model, eV": 0.01}, {"line": "Si 2p", "layer": "amorphous SiO₂ between interfaces 3 and 4", "inner_atoms": 8, "of_which_a_hole_counts_in_the_mean": 3, "shift_eV": {"HSE06": 3.93, "r²SCAN": 4.02, "PBEsol": 3.61}, "Si 2p binding energy from the valence edge of Si₀.₇₅Ge₀.₂₅, eV": {"HSE06": 103.34, "r²SCAN": 103.55, "PBEsol": 103.44}, "standard_deviation_of_their_initial_state_shifts_in_PBEsol_eV": 0.53, "slope_of_the_layer's_initial_state_shifts_along_z_in_PBEsol_eV_per_nm": -0.11, "part of the line that is screening by the other layers, in the continuum model, eV": -0.56}, {"line": "O 1s", "layer": "amorphous SiO₂ between interfaces 3 and 4", "inner_atoms": 16, "of_which_a_hole_counts_in_the_mean": 3, "shift_eV": {"HSE06": 0.05, "r²SCAN": 0.04, "PBEsol": 0.03}, "O 1s binding energy from the valence edge of Si₀.₇₅Ge₀.₂₅, eV": {"HSE06": 532.28, "r²SCAN": 532.57, "PBEsol": 532.7}, "standard_deviation_of_their_initial_state_shifts_in_PBEsol_eV": 0.33, "slope_of_the_layer's_initial_state_shifts_along_z_in_PBEsol_eV_per_nm": -0.11, "part of the line that is screening by the other layers, in the continuum model, eV": -0.55}], "the_same_atoms_in_the_clean_stack": [{"atom": "Si4", "place": "0.4 Å into the Si₀.₇₅Ge₀.₂₅ from interface 4", "bonds_angstrom": {"H114": 1.486, "O110": 1.632, "Ge10": 2.356, "Ge15": 2.364}, "iao_charge": 0.73, "Si 2p shift, eV": {"HSE06": 1.06, "r²SCAN": 1.12, "PBEsol": 0.95}, "parts_of_PBEsol's_shift_eV": {"initial_state": 0.4, "final_state": 0.55}}, {"atom": "O110", "place": "0.1 Å into the amorphous SiO₂ from interface 4", "bonds_angstrom": {"Si4": 1.632, "Si3": 1.632}, "bond_angles_degrees": [145], "iao_charge": -0.9, "O 1s shift, eV": {"HSE06": -1.19, "r²SCAN": -1.17, "PBEsol": -1.14}, "parts_of_PBEsol's_shift_eV": {"initial_state": -0.15, "final_state": -0.99}}], "with_the_defect": [{"charge": "0", "net_spin_moment_mu_B": 0, "Fermi levels at which our DFT code's HSE06 has it lowest of the charges that stayed at the defect, in eV over the valence edge of Si₀.₇₅Ge₀.₂₅ where that layer comes nearest, in a gap of 0.91 eV": [0.0, 0.91], "place": "0.5 Å into the amorphous SiO₂ from interface 4", "new_bonds_angstrom": {"Si4–Cl290": 2.06}, "atoms_with_a_hole": [{"atom": "Cl290", "which": "added", "place": "1.4 Å into the amorphous SiO₂ from interface 4", "bonds_angstrom": {"Si4": 2.058}, "iao_charge": -0.28, "Cl 2p₃/₂ binding energy from the valence edge of Si₀.₇₅Ge₀.₂₅, eV": {"HSE06": 199.02, "r²SCAN": 199.3, "PBEsol": 199.36}}, {"atom": "Si4", "which": "bonded to the added Cl", "place": "0.4 Å into the Si₀.₇₅Ge₀.₂₅ from interface 4", "bonds_angstrom": {"O110": 1.614, "Cl290": 2.058, "Ge15": 2.36, "Ge10": 2.361}, "iao_charge": 0.89, "Si 2p shift, eV": {"HSE06": 1.76, "r²SCAN": 1.79, "PBEsol": 1.58}, "parts_of_PBEsol's_shift_eV": {"initial_state": 1.06, "final_state": 0.52}, "change_eV": {"HSE06": 0.7, "r²SCAN": 0.67, "PBEsol": 0.62}, "parts_of_PBEsol's_change_eV": {"initial_state": 0.67, "final_state": -0.05}}, {"atom": "O110", "which": "2.1 Å from the defect's centre", "place": "at interface 4", "bonds_angstrom": {"Si4": 1.614, "Si3": 1.631}, "bond_angles_degrees": [148], "iao_charge": -0.9, "O 1s shift, eV": {"HSE06": -1.11, "r²SCAN": -1.09, "PBEsol": -1.07}, "parts_of_PBEsol's_shift_eV": {"initial_state": -0.08, "final_state": -0.99}, "change_eV": {"HSE06": 0.08, "r²SCAN": 0.08, "PBEsol": 0.07}, "parts_of_PBEsol's_change_eV": {"initial_state": 0.07, "final_state": 0.0}}], "near_atoms_angstrom": {"Si4": [-0.43, -0.28, 0.89], "Cl290": [0.43, 0.27, -0.9], "O110": [-1.59, -1.32, 0.49], "Ge15": [1.13, -1.44, 2.23], "Ge10": [-1.62, 1.35, 2.11], "O115": [2.65, 2.51, -0.37], "O155": [-2.11, -1.61, -2.59], "Si3": [-2.52, -2.59, 0.91], "O152": [0.72, 3.3, -1.92], "Si7": [2.76, -2.62, 0.99], "O117": [2.37, -3.24, -0.46], "Si185": [2.32, 2.96, -1.87], "O113": [-2.7, -3.36, -0.5], "O199": [2.77, 1.78, -2.88], "Ge23": [2.55, 0.02, 3.56], "Si18": [-0.16, 2.66, 3.52], "Si19": [-2.94, -0.08, 3.55], "Si20": [-0.14, -2.81, 3.71], "O177": [3.74, -1.73, -2.17]}, "PBEsol's initial-state changes of the near atoms' lines, with no hole, eV": {"Si4 2p": 0.67, "O110 1s": 0.07, "Ge15 2p": 0.05, "Ge10 2p": 0.08, "O115 1s": -0.1, "O155 1s": -0.02, "Si3 2p": 0.01, "O152 1s": -0.07, "Si7 2p": 0.02, "O117 1s": -0.01, "Si185 2p": -0.06, "O113 1s": 0.03, "O199 1s": -0.04, "Ge23 2p": 0.03, "Si18 2p": 0.04, "Si19 2p": 0.05, "Si20 2p": 0.02, "O177 1s": -0.02}}], "agreement_of_the_functionals_on_the_changes": {"margin": 0.1, "all methods": {"on_each_atom's_sign": {"agree": 1, "disagree": 0, "too_close_to_tell": 1}, "on_each_pair's_order": {"agree": 1, "disagree": 0}}, "r²SCAN against HSE06": {"on_each_atom's_sign": {"agree": 1, "disagree": 0, "too_close_to_tell": 1}, "on_each_pair's_order": {"agree": 1, "disagree": 0}, "mean_difference": -0.015, "mean_absolute_difference_as_percent_of_the_mean_size": 3.8, "mean_absolute_difference_in_changes_between_atoms_as_percent_of_their_mean_size": 4.8}, "PBEsol against HSE06": {"on_each_atom's_sign": {"agree": 1, "disagree": 0, "too_close_to_tell": 1}, "on_each_pair's_order": {"agree": 1, "disagree": 0}, "mean_difference": -0.045, "mean_absolute_difference_as_percent_of_the_mean_size": 11.5, "mean_absolute_difference_in_changes_between_atoms_as_percent_of_their_mean_size": 11.3}}, "median minutes for one hole on 32 CPUs, with each functional starting from the last one's orbitals": {"PBEsol": 13.7, "r²SCAN": 11.5, "HSE06": 70.8}, "run_times": ["single points of the ground state in VASP, in PBEsol, then r²SCAN, then HSE06, 2 runs (289 atoms): 5,301 to 5,961 s each on 32 vCPUs (AMD EPYC).", "single points with a core hole in VASP, in PBEsol, then r²SCAN, then HSE06, 21 runs (289 atoms): 3,427 to 10,759 s each on 32 vCPUs (AMD EPYC, Intel Xeon).", "single points with a core hole and no empty bands in VASP, from PBEsol's ground state, in PBEsol, then r²SCAN, 3 runs (289 atoms): 1,570 to 3,064 s each on 32 vCPUs (AMD EPYC, Intel Xeon)."]}